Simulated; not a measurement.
{"formula": "K2Se", "space_group": "Fm-3m", "property": "relaxed structure and ground state", "method": {"name": "r²SCAN+rVV10", "program": "dft", "in_general": "The crystal is relaxed with density functional theory in a plane-wave PAW code, using r²SCAN+rVV10, with spin. That is r²SCAN, a meta-GGA functional, with the nonlocal rVV10 term for dispersion forces. DFT starts from a learned potential's guess (PET-MAD or PET-OMat) where that lies near the starting structure, and from the starting structure too where the guess goes far. A few collinear magnetic orders are tried wherever a moment survives, and the relaxation keeps the starting symmetry unless such an order lowers it. All this is at 0 K, for perfectly ordered crystals, without zero-point energy, spin–orbit coupling or a Hubbard U."}, "values": {"volume_Å3_per_atom": 36.99, "density_g_per_cm3": 2.35, "formation_energy_eV_per_atom": -1.292, "cohesive_energy_eV_per_atom": 2.81, "band_gap_eV": 2.49, "least_direct_gap_eV": 2.64, "magnetic_order": "none"}, "structure": {"cell": {"a": 7.628}, "sites": [["K", "8c", 0.25, 0.25, 0.25], ["Se", "4a", 0, 0, 0]], "relaxed_in": "r²SCAN+rVV10", "starting_structure": "a measured one from the Crystallography Open Database", "before_relaxation": {"space_group": "Fm-3m", "cell": {"a": 7.676}, "sites": [["K", "8c", 0.25, 0.25, 0.25], ["Se", "4a", 0, 0, 0]]}}, "measured": ["Measured at an unlisted temperature: a = 7.676 Å (Zintl et al., Zeitschrift für Elektrochemie und angewandte physikalische Chemie 40, 588, 1934; COD 1011376). Cells that old were often given in kX units, and so may be 0.2% too short. The relaxed volume is 1.9% smaller."], "notes_on_the_results": {"notes": ["Relaxed K₂Se: space group Fm-3m, 3 atoms in the primitive cell, 36.99 Å³ per atom, 2.35 g/cm³", "Neighbours: K has 4 Se at 3.30 Å [KSe₄ tetrahedron]. Se has 8 K at 3.30 Å [SeK₈ cube]. The shortest K–K distance is 3.81 Å.", "Formation energy: −1.292 eV per atom, from bcc K (space group Im-3m) and trigonal Se (space group P3_121).", "Magnetism: no moments survive from a start with parallel spins.", "Band gap (r²SCAN+rVV10): 2.49 eV, indirect, from X to Γ. The least direct gap is 2.64 eV, at Γ."]}, "run_times": {"this_calculation": ["r²SCAN+rVV10 single point (3 atoms, 5×5×5 k-mesh, spin-polarised): 8 s on 4 vCPUs (Intel Xeon).", "r²SCAN+rVV10 relaxation, 2 runs (3 atoms): 7 s (7×7×7 k-mesh, 2 steps) and 11 s (5×5×5 k-mesh, 4 steps) on 4 vCPUs (Intel Xeon).", "r²SCAN+rVV10 single point with band energies, 2 runs (3 atoms, 5×5×5 k-mesh): 4 s (bands at 12 k-points) and 5 s (bands at 30 k-points) on 4 vCPUs (Intel Xeon).", "Together these used 2.3 vCPU-minutes."]}}